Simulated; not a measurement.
{"formula": "BaNd2Ti3O10", "space_group": "Cmcm", "property": "electric field gradients and quadrupole couplings", "method": {"name": "r²SCAN", "program": "our DFT code", "known_error": "In our tests on 74 crystals, 83 quadrupole couplings of various elements lay typically 10% from the measured ones, and within 25% four times in five, though small ones can be far off."}, "notes": ["The gradients are for atoms at rest. Vzz is the tensor's principal value of largest size. A coupling is the size of eQVzz/h, for the isotope's tabulated quadrupole moment Q (Stone, IAEA, INDC(NDS)-0833, 2021). A site's number counts its element's sites in the structure's order.", "Any hyperfine field from the 4f moments of Nd is left out.", "The remaining notes are on the crystal's structure and ground state.", "A real form can lie above another if it is made at high pressure or temperature. DFT can also misrank two forms, as r²SCAN puts rutile above anatase, and hcp Co above bcc.", "Nd is calculated as trivalent, with its 4f electrons held in the core, so their moment and levels are left out. Its PAW file is pslibrary's, regenerated with an added f projector that was set by agreement with VASP.", "The gap in r²SCAN is usually too narrow, but the 4f levels that are left out, above all Pr's and Tb's, can really lie inside a wide gap, and make the real one narrower still."], "caution": "Some of these results are doubtful; see the notes after them.", "structure": {"cell": {"a": 3.897, "b": 28.194, "c": 7.634}, "sites": [["Ba", "4c", 0, 0.2575, 0.25], ["Nd", "4c", 0, 0.4272, 0.25], ["Nd", "4c", 0, 0.5802, 0.25], ["Ti", "4a", 0, 0, 0], ["Ti", "8f", 0, 0.1463, 0.5052], ["O", "4b", 0, 0.5, 0], ["O", "4c", 0, 0.1464, 0.25], ["O", "4c", 0, 0.877, 0.25], ["O", "4c", 0, 0.9836, 0.25], ["O", "8f", 0, 0.0667, 0.0515], ["O", "8f", 0, 0.2074, 0.546], ["O", "8f", 0, 0.3688, 0.0076]], "relaxed_in": "r²SCAN", "starting_structure": "a calculated one from the Materials Project"}, "values": {"sites": {"Ba": {"Vzz_1e21_V_per_m2": -17.7, "asymmetry": 0.32, "isotope": "137Ba", "quadrupole_coupling_size_MHz": 101, "highest_NQR_line_MHz": 51.4}, "Nd1": {"Vzz_1e21_V_per_m2": null}, "Nd2": {"Vzz_1e21_V_per_m2": null}, "Ti1": {"Vzz_1e21_V_per_m2": -3.51, "asymmetry": 0.26, "Vzz_axis": "towards a neighbouring O", "isotope": "49Ti", "quadrupole_coupling_size_MHz": 20.9, "highest_NQR_line_MHz": 4.46}, "Ti2": {"Vzz_1e21_V_per_m2": 1.96, "asymmetry": 0.55, "Vzz_axis": "along a", "isotope": "49Ti", "quadrupole_coupling_size_MHz": 11.7, "highest_NQR_line_MHz": 2.43}, "O1": {"Vzz_1e21_V_per_m2": -0.85, "asymmetry": 0.39, "isotope": "17O", "quadrupole_coupling_size_MHz": 0.524, "highest_NQR_line_MHz": 0.153}, "O2": {"Vzz_1e21_V_per_m2": -1.58, "asymmetry": 0.5, "isotope": "17O", "quadrupole_coupling_size_MHz": 0.978, "highest_NQR_line_MHz": 0.281}, "O3": {"Vzz_1e21_V_per_m2": 2.47, "asymmetry": 0.2, "isotope": "17O", "quadrupole_coupling_size_MHz": 1.53, "highest_NQR_line_MHz": 0.456}, "O4": {"Vzz_1e21_V_per_m2": -1.63, "asymmetry": 0.84, "isotope": "17O", "quadrupole_coupling_size_MHz": 1.01, "highest_NQR_line_MHz": 0.273}, "O5": {"Vzz_1e21_V_per_m2": -0.3, "asymmetry": 0.96, "isotope": "17O", "quadrupole_coupling_size_MHz": 0.188, "highest_NQR_line_MHz": 0.05}, "O6": {"Vzz_1e21_V_per_m2": -1.05, "asymmetry": 0.8, "isotope": "17O", "quadrupole_coupling_size_MHz": 0.652, "highest_NQR_line_MHz": 0.178}, "O7": {"Vzz_1e21_V_per_m2": 2.54, "asymmetry": 0.4, "isotope": "17O", "quadrupole_coupling_size_MHz": 1.57, "highest_NQR_line_MHz": 0.457}}}, "ground_state": {"method": "r²SCAN", "program": "our DFT code", "energy_above_hull_meV_per_atom": 9, "magnetic_order_without_4f_moments": "none"}, "notes_on_the_results": {"notes": ["In 10²¹ V/m², Vzz comes out as +17.2 (asymmetry 0.33) at Nd1 and +21.4 (asymmetry 0.01) at Nd2. That isn't given as a value, since the 4f electrons are frozen as a round shell, which leaves out their own gradient.", "Where the asymmetry is near 1, Vzz's sign and axis say little.", "The remaining notes are on the crystal's structure and ground state.", "Another structure of this formula, one from the Materials Project in space group P2_1/m, lies 9 meV per atom below the crystal."]}, "run_times": {"this_property": ["Our DFT code, r²SCAN single point with electric field gradients (32 atoms, 120 k-points): 22 s on 16 vCPUs (AMD EPYC)."]}}